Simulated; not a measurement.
{"formula": "Dy3CuGeSe7", "space_group": "P6_3", "property": "point defect", "of": {"defect": "Cu on Dy's site"}, "method": {"name": "r²SCAN supercell at one k-point, searched from several starting structures in PBEsol, corrected for its size, and set against HSE06's band edges", "program": "VASP 6.6.1, with our DFT code for the band edges and the permittivity, and pydefect 0.10.1 for the correction", "known_error": "This sort of defect wasn't checked systematically, but donors' levels deeper than 0.1 eV were 0.4 eV from measured ones on average, and anion vacancies' 0.6 eV, and localised holes were up to 0.8 eV too deep; formation energies were 0.5 eV off for Schottky and Frenkel pairs, nearly all in halides, and a like calculation of neutral oxygen vacancies was 0.8 eV off."}, "notes": ["Charges from 0 to −4 were calculated, in a supercell of 48 atoms whose images lie 10.2 Å apart. There, at one mean-value k-point, away from Γ, VASP relaxed 22 defect structures with PBEsol, and then, with r²SCAN, the best at each charge that the defect held. A relaxation stops, often at its first step in the second functional, once it is predicted to gain under 4 meV more in the first or 8 meV in the second, and that gain is counted. One that runs out of steps may have up to 50 meV left. The size correction (after Kumagai and Oba) uses a static permittivity of 16.3 to 16.6 by axis.", "Aligned by the mean electrostatic potential, HSE06's valence-band top lies 0.38 eV below r²SCAN's, and its conduction-band bottom 0.18 eV above r²SCAN's, whose gap is 1.48 eV with the supercell's settings. The 4f electrons of Dy are held in the core, so any band edge, level or trapping that they would bring is left out. Unless it is said below, a deep level stays put while those edges move, so its depth changes by that edge's shift.", "Each charge's spin was chosen at a k-point that splits degenerate levels, and in PBEsol unless another came close there, so a higher one may be the true one. Only the nearest neighbours are listed, so longer bonds may be left out.", "The remaining notes are on the crystal's structure and ground state.", "Dy is calculated as trivalent, with its 4f electrons held in the core, so their moment and levels are left out. Its PAW file is pslibrary's, regenerated with an added f projector that was set by agreement with VASP.", "r²SCAN puts Cu's and Ag's filled d levels too high, so such a compound's gap is typically 0.6 to 1.1 eV too narrow, and can close."], "caution": "Some of these results are doubtful; see the notes after them.", "structure": {"cell": {"a": 10.234, "c": 6.168}, "sites": [["Dy", "6c", 0.1411, 0.3574, 0], ["Cu", "2a", 0, 0, 0.4271], ["Ge", "2b", "1/3", "2/3", 0.5832], ["Se", "2b", "1/3", "2/3", 0.2031], ["Se", "6c", 0.0931, 0.5719, 0.746], ["Se", "6c", 0.107, 0.262, 0.4485]], "relaxed_in": "r²SCAN", "starting_structure": "a measured one from the Crystallography Open Database"}, "values": {"host_band_gap_eV": 2.04, "stable_charges": null, "transition_levels": [{"charges": "0/-1", "above_valence_band_eV": null, "below_conduction_band_eV": null}, {"charges": "-1/-2", "above_valence_band_eV": 1.11, "below_conduction_band_eV": 0.92, "kind": "hole localised at the defect"}], "formation_energy_with_fermi_level_at_valence_band_top_eV": {"0": null, "-1": 2.41, "-2": 3.52}, "formation_energy_with_fermi_level_in_mid_gap_eV": 1.39, "growth_for_these_energies": {"favours_the_defect": "most", "chemical_potentials_from_elements_at_0_K_eV": {"Cu": -0.2, "Dy": -4.79}, "in_equilibrium_with": ["the phases into which the crystal would decompose, in its place", "elemental Ge", "solid Dy₂Se₃ (structure by analogy)", "solid GeSe₂ from the Materials Project", "solid Cu₅Ge₂Se₇ (structure by analogy)"]}, "unpaired_electrons_outside_4f_shells": {"0": 0, "-1": 1, "-2": 0}, "capture_of_a_carrier": {"charge_before": -1, "captures": "electron", "zero_phonon_line_eV": 0.92, "relaxation_energy_eV": 0.2, "mean_phonon_energy_meV": null, "huang_rhys_factor": null, "classical_barrier_to_nonradiative_capture_eV": null, "emission_peak_if_radiative_eV": 0.72, "emission_width_at_300_K_eV": 0.25}}, "ground_state": {"method": "r²SCAN", "program": "our DFT code", "energy_above_hull_meV_per_atom": 7, "magnetic_order_without_4f_moments": "none"}, "notes_on_the_results": {"notes": ["The level (0/−1) isn't settled, since if the localised hole comes out too deep, it comes out too near the valence band. At the level (−1/−2) the hole is localised on a single Cu (one with 4 Se neighbours). Its energy is taken from the orbital that it empties, in the distorted cell with that orbital filled, since r²SCAN would spread it out, and moves with the valence-band top from r²SCAN to HSE06.", "At a charge of −2, it has 4 Se at 2.38 to 3.02 Å and 1 Cu at 2.41 Å, where Dy had 7 Se at 2.84 to 3.21 Å and 1 Cu at 3.22 Å (of which 4 Se are now 3.48 to 4.54 Å away), and lies 1.6 Å off the site. At a charge of 0, it has 5 Se at 2.49 to 2.78 Å and 1 Cu at 2.95 Å, where Dy had 7 Se at 2.84 to 3.21 Å and 1 Cu at 3.22 Å (of which 3 Se are now 3.88 to 4.07 Å away), and lies 1.1 Å off the site. At a charge of −1 the defect has the localised hole. 54% of its orbital is on one Cu, with 14% in all on two Se nearby. The Cu's 4 bonds to Se, of 2.38 to 3.02 Å, change by between −0.50 and +1.99 Å. The Cu moves 2.43 Å relative to those neighbours.", "At a charge of −4 it or the atoms near it can rearrange, but the best such structure that was found didn't come out stable: it has 5 Se at 2.44 to 3.11 Å, where Dy had 7 Se at 2.84 to 3.21 Å and 1 Cu at 3.22 Å (of which 1 Cu is now 4.11 Å away and 3 Se are now 4.02 to 4.37 Å away), and lies 1.7 Å off the site.", "These energies put the crystal 7 meV per atom above its competing phases of other formulas, which is within the functional's error, so it is taken as level with them, which narrows the chemical potentials' range or fixes them.", "At a charge of −1 the defect can capture an electron from the conduction-band bottom, which frees 0.92 eV. The atoms then rearrange, by 21.0 amu^½ Å in mass-weighted distance, and give 0.20 eV to phonons, so the emission peaks at 0.72 eV. Of that relaxation, 0.09 eV is the correction for the cell's size, mostly for the ions' polarisation beyond it. The motion and its forces are only those within the cell. An atom moves by 1.5 Å or more, so that distance is too long if a like site lies nearer. By the forces that set off that motion, the phonons' mean energy is 18 meV, and so the Huang–Rhys factor is 12. That makes the band 0.14 eV wide at half its height in the cold, and 0.25 eV at 300 K. The two states' parabolas cross 0.63 eV up, which is the classical barrier to capture without light. Any error in HSE06's gap passes into these energies. One pair of parabolas doesn't describe so long a move, so the phonons' energy, the Huang–Rhys factor and the barrier can't be trusted. This isn't the light of a transition within Cu's own d or f shells, which wasn't calculated. In our tests in GaN, this method's emission peaks were 0.15 to 0.9 eV too low.", "Where Cu has a partly filled d or f shell, its levels are less sure, since r²SCAN misplaces such a shell. No run was made at a positive charge, since the search stops where PBEsol shows no level of the defect's own for more holes, so such a state isn't ruled out.", "This method gives each carrier all of its band edge's move from r²SCAN to HSE06, or none of it, though a carrier may really take a part. Carriers that several atoms near the defect share are given none, which may leave the calculated state too low at a charge of 0. Carriers in a wide orbital are given all of it, which raises the calculated state by 0.4 eV at a charge of −4, and may be too much. So the energy at a charge of 0 or −4 turns on that, and isn't settled. That leaves the list of stable charges and the level (0/−1) unsettled.", "These numbers aren't settled, and are only for information. The charges that came out stable are 0, −1 and −2. Counted from the valence-band top, the runs put the level (0/−1) at 0.33 eV.", "With the Fermi level near enough to the conduction-band bottom its energy may be below zero, and if so it would form until it had pushed the Fermi level back.", "At one or more charges, the potentials at the distant atoms, on which the correction for the supercell's size is aligned, disagree among themselves. So that correction is unusually uncertain there, and the values that it's likeliest to spoil aren't given."]}, "run_times": {"this_property": ["Our DFT code, r²SCAN single point (24 atoms, 36 k-points): 47 s on 4 vCPUs (AMD EPYC).", "Our DFT code, HSE06 single point with band energies (24 atoms, 45 k-points, bands at 2 k-points): 5.0 min on 32 vCPUs (AMD EPYC).", "Our DFT code, r²SCAN single point with band energies (24 atoms, 45 k-points, bands at 4 k-points): 56 s on 4 vCPUs (AMD EPYC).", "Our DFT code, r²SCAN DFPT Γ-point phonons, permittivity and Born charges with their ground state (24 atoms, 45 k-points, 288-point k-mesh for the field's response in a reduced basis): 59 min on 16 vCPUs (AMD EPYC).", "pydefect, finite-size charge corrections, 31 runs: 2 to 4 s each on 4 vCPUs (AMD EPYC), summing to 85 s.", "Its runs, timed or not, include those on the perfect crystal, and any on an element, but not those behind its hull of competing phases."]}}